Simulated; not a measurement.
{"film": "amorphous In–Ga–Zn oxide (In:Ga:Zn = 1:4:1)", "defect": "none", "method": "Plane-wave PAW DFT in VASP 6.6.1, with the potentials In_d, Ga_d_GW, Zn, O and H, at 450 eV, in a periodic amorphous cell of about 72 metal atoms, made self-consistent at the one k-point (¼, ¼, ¼). Each run begins with a rough one in PBEsol, which in a charged cell gives a BRMIX warning, as it starts from neutral atoms. Every run is a single point at a structure that r²SCAN relaxed in our DFT code, in a cell that a learned potential had quenched. The O K edge is the absorption of X-rays by one O's 1s electron, in the dipole approximation, as the mean of three polarisations. The cell is made self-consistent, without spin, with a whole 1s electron or half of one taken from that O and from the cell, in the meta-GGA r²SCAN or LAK. With that density held, the empty levels are found at four special k-points. A line's energy is its level, plus the cost in total energy of the whole hole in the same functional, plus one constant for each method, which puts crystalline ZnO's highest peak at 537.6 eV, the median of seven published spectra, which span 1.1 eV. Lines are Gaussians, 1 eV wide at half height, and there are no vibrations or excitations of a second electron. Everything is for 528 to 548 eV. The edge is where the cross-section first reaches 0.25 Mb, the mean energy is weighted by it, and a peak is a maximum that stands out by 3% of the highest. An initial-state shift is the depth of r²SCAN's 1s level with no hole, less the mean in the perfect cell. The O were drawn at random. In, Ga and Zn count as bonded to O within 2.65, 2.35 and 2.5 Å, and to H within 2.45, 2.2 and 2.25, and H to O within 1.3.", "film's_making": "The film is modelled by 8 cubic, periodic and stoichiometric cells of 174 atoms, with no surface and no hydrogen of their own. A learned potential cooled each from a melt, at 10 K/ps from 1,900 to 700 K, at no pressure. r²SCAN relaxed the cells to zero pressure, though a cube keeps a shear stress of about 1 GPa, and aged them: it put a vacancy (neutral, and +2) or a proton at each O, or a hydride beside each metal atom, relaxed, undid that and relaxed again, and kept any form that was over 0.04 eV lower with no O–O or metal–metal bond. A wider search can still find lower ones. A sputtered or ALD film isn't made so, and its structure may differ.", "known_errors": "At three sites in r²SCAN with a whole hole, a 3×3×3 mesh in place of the four k-points changed the cross-section by 1% on average, and moved the edge and peaks by at most 0.1 eV, though a faint peak can come or go. No larger cell was tried, and no second code has repeated a spectrum.", "lab_check": "Six measured peaks of crystalline β-Ga₂O₃, In₂O₃ and Mg(OH)₂ were compared with our nearest ones. On the scale that we had fixed beforehand, from the highest peaks of ZnO and MgO, r²SCAN's with a whole hole were 1.0 eV off on average, or 30% of the peaks' spacing, which misses our bar of 15%. That matched different peaks of MgO, so after seeing the spectra we set the scale here on ZnO alone. On it the miss is 0.5 eV (15%) with a whole hole in either functional, which is no fresh test. Half a hole does as well on the oxides, but gives no separate first peak in the hydroxide. The heights weren't checked, and we found no measured spectrum of a film like these or of a defect.", "series": "O K edges: perfect cells of amorphous In–Ga–Zn oxide (In:Ga:Zn = 1:4:1)", "cell": {"name": "cell 4", "atoms": "In12 Ga48 Zn12 O102", "side_Å": 12.87, "film's_density_g/cm³": 5.53}, "atoms": [{"O": "atom 130", "neighbours_(and_how_many_O_each_metal_has)": "Ga at 1.91 Å (6 O), Zn at 1.99 Å (5 O), In at 2.10 Å (6 O)", "initial-state_shift_in_r²SCAN_eV": -0.86, "cross-section_in_Mb_at_every_0.5_eV_from_528_eV": {"r²SCAN, whole hole": "0.00 0.00 0.00 0.00 0.01 0.04 0.10 0.20 0.33 0.53 0.69 0.78 0.88 0.83 0.62 0.53 0.62 0.70 0.75 0.84 0.84 0.80 0.76 0.72 0.75 0.76 0.72 0.63 0.49 0.43 0.38 0.31 0.28 0.26 0.27 0.29 0.33 0.33 0.32 0.33 0.33"}, "peaks_in_eV_(and_Mb)": {"r²SCAN, whole hole": "534.1 (0.89), 537.7 (0.85), 540.3 (0.76)", "r²SCAN, half a hole": "534.2 (0.85), 537.5 (0.92), 540.9 (1.01), 545.8 (0.40)", "LAK, whole hole": "534.0 (0.87), 537.6 (0.79)"}, "edge_eV": {"r²SCAN, whole hole": 531.71, "r²SCAN, half a hole": 531.64, "LAK, whole hole": 531.7}, "mean_energy_eV": {"r²SCAN, whole hole": 538.59, "r²SCAN, half a hole": 538.92, "LAK, whole hole": 538.56}}, {"O": "atom 148", "neighbours_(and_how_many_O_each_metal_has)": "Ga at 1.87 Å (4 O), Ga at 1.90 Å (5 O), Zn at 2.00 Å (4 O)", "initial-state_shift_in_r²SCAN_eV": -0.33, "cross-section_in_Mb_at_every_0.5_eV_from_528_eV": {"r²SCAN, whole hole": "0.00 0.00 0.00 0.00 0.00 0.00 0.01 0.03 0.07 0.17 0.38 0.76 1.10 1.12 1.05 1.01 0.87 0.72 0.71 0.83 0.91 1.02 0.97 0.76 0.65 0.51 0.39 0.35 0.35 0.33 0.27 0.27 0.32 0.35 0.37 0.38 0.34 0.31 0.32 0.36 0.40"}, "peaks_in_eV_(and_Mb)": {"r²SCAN, whole hole": "534.2 (1.15), 538.6 (1.03), 545.3 (0.38)", "r²SCAN, half a hole": "535.4 (1.09), 538.6 (1.14), 545.0 (0.43)", "LAK, whole hole": "534.2 (1.11), 538.6 (0.97), 545.3 (0.37)"}, "edge_eV": {"r²SCAN, whole hole": 532.73, "r²SCAN, half a hole": 532.75, "LAK, whole hole": 532.7}, "mean_energy_eV": {"r²SCAN, whole hole": 538.63, "r²SCAN, half a hole": 539.05, "LAK, whole hole": 538.62}}, {"O": "atom 86", "neighbours_(and_how_many_O_each_metal_has)": "Zn at 1.95 Å (5 O), Zn at 1.97 Å (4 O), Zn at 2.09 Å (4 O), In at 2.12 Å (5 O)", "initial-state_shift_in_r²SCAN_eV": -0.22, "cross-section_in_Mb_at_every_0.5_eV_from_528_eV": {"r²SCAN, whole hole": "0.00 0.00 0.00 0.00 0.00 0.02 0.08 0.16 0.27 0.50 0.77 0.94 1.00 0.92 0.77 0.66 0.60 0.56 0.65 0.84 0.88 0.76 0.63 0.54 0.50 0.52 0.53 0.49 0.49 0.52 0.51 0.50 0.47 0.46 0.46 0.43 0.38 0.36 0.35 0.34 0.33"}, "peaks_in_eV_(and_Mb)": {"r²SCAN, whole hole": "534.0 (1.00), 537.8 (0.89), 540.8 (0.53), 542.5 (0.52)", "r²SCAN, half a hole": "534.1 (1.03), 538.0 (0.99), 543.1 (0.65)", "LAK, whole hole": "533.7 (0.95), 537.7 (0.86), 540.8 (0.51), 542.8 (0.50)"}, "edge_eV": {"r²SCAN, whole hole": 531.93, "r²SCAN, half a hole": 531.7, "LAK, whole hole": 531.82}, "mean_energy_eV": {"r²SCAN, whole hole": 538.79, "r²SCAN, half a hole": 539.03, "LAK, whole hole": 538.74}}, {"O": "atom 142", "neighbours_(and_how_many_O_each_metal_has)": "Ga at 1.82 Å (4 O), Zn at 1.93 Å (3 O), In at 2.11 Å (6 O)", "initial-state_shift_in_r²SCAN_eV": -0.58, "cross-section_in_Mb_at_every_0.5_eV_from_528_eV": {"r²SCAN, whole hole": "0.00 0.00 0.00 0.00 0.00 0.00 0.02 0.06 0.18 0.42 0.72 0.89 0.98 1.07 1.05 0.91 0.74 0.66 0.66 0.63 0.63 0.68 0.72 0.78 0.76 0.64 0.55 0.50 0.41 0.33 0.32 0.36 0.40 0.35 0.28 0.24 0.24 0.25 0.26 0.26 0.28"}, "peaks_in_eV_(and_Mb)": {"r²SCAN, whole hole": "534.6 (1.08), 539.6 (0.79), 543.9 (0.40)", "r²SCAN, half a hole": "535.1 (1.17), 539.5 (0.98), 543.5 (0.55)", "LAK, whole hole": "534.6 (1.08), 539.7 (0.74), 543.9 (0.40)"}, "edge_eV": {"r²SCAN, whole hole": 532.18, "r²SCAN, half a hole": 532.21, "LAK, whole hole": 532.09}, "mean_energy_eV": {"r²SCAN, whole hole": 538.33, "r²SCAN, half a hole": 538.77, "LAK, whole hole": 538.27}}, {"O": "atom 75", "neighbours_(and_how_many_O_each_metal_has)": "Ga at 1.81 Å (4 O), Ga at 1.92 Å (6 O), Ga at 1.94 Å (5 O)", "initial-state_shift_in_r²SCAN_eV": -0.02, "cross-section_in_Mb_at_every_0.5_eV_from_528_eV": {"r²SCAN, whole hole": "0.00 0.00 0.00 0.00 0.00 0.00 0.00 0.02 0.07 0.16 0.28 0.51 0.93 1.36 1.48 1.19 0.79 0.62 0.66 0.70 0.69 0.66 0.61 0.56 0.53 0.53 0.57 0.65 0.65 0.56 0.48 0.45 0.47 0.45 0.40 0.36 0.36 0.35 0.37 0.37 0.35"}, "peaks_in_eV_(and_Mb)": {"r²SCAN, whole hole": "534.9 (1.49), 537.5 (0.70), 541.7 (0.67)", "r²SCAN, half a hole": "535.2 (1.49), 537.6 (0.88), 541.7 (0.85)", "LAK, whole hole": "534.9 (1.47), 541.8 (0.62)"}, "edge_eV": {"r²SCAN, whole hole": 532.89, "r²SCAN, half a hole": 533.18, "LAK, whole hole": 532.84}, "mean_energy_eV": {"r²SCAN, whole hole": 539.03, "r²SCAN, half a hole": 539.47, "LAK, whole hole": 538.97}}, {"O": "atom 143", "neighbours_(and_how_many_O_each_metal_has)": "Ga at 1.84 Å (4 O), Ga at 1.87 Å (5 O), In at 2.19 Å (5 O)", "initial-state_shift_in_r²SCAN_eV": 0.06, "cross-section_in_Mb_at_every_0.5_eV_from_528_eV": {"r²SCAN, whole hole": "0.00 0.00 0.00 0.00 0.00 0.00 0.01 0.03 0.11 0.33 0.68 1.00 1.08 0.92 0.83 0.80 0.68 0.60 0.66 0.78 0.80 0.70 0.62 0.61 0.61 0.61 0.62 0.62 0.57 0.57 0.56 0.54 0.52 0.45 0.38 0.37 0.41 0.38 0.31 0.27 0.27"}, "peaks_in_eV_(and_Mb)": {"r²SCAN, whole hole": "533.8 (1.09), 537.8 (0.81), 546.1 (0.41)", "r²SCAN, half a hole": "534.9 (0.97), 537.8 (0.99), 541.2 (0.78), 545.9 (0.49)", "LAK, whole hole": "533.8 (1.05), 537.8 (0.79), 541.3 (0.61), 546.0 (0.41)"}, "edge_eV": {"r²SCAN, whole hole": 532.36, "r²SCAN, half a hole": 532.25, "LAK, whole hole": 532.32}, "mean_energy_eV": {"r²SCAN, whole hole": 538.95, "r²SCAN, half a hole": 539.34, "LAK, whole hole": 538.94}}, {"O": "atom 129", "neighbours_(and_how_many_O_each_metal_has)": "Ga at 1.84 Å (4 O), Zn at 1.88 Å (4 O), Ga at 1.93 Å (5 O)", "initial-state_shift_in_r²SCAN_eV": -0.28, "cross-section_in_Mb_at_every_0.5_eV_from_528_eV": {"r²SCAN, whole hole": "0.00 0.00 0.00 0.00 0.00 0.00 0.01 0.04 0.09 0.19 0.36 0.73 1.14 1.04 0.79 0.78 0.77 0.76 0.89 1.03 1.00 0.82 0.72 0.65 0.57 0.58 0.58 0.51 0.45 0.39 0.33 0.31 0.29 0.30 0.32 0.37 0.43 0.44 0.41 0.37 0.36"}, "peaks_in_eV_(and_Mb)": {"r²SCAN, whole hole": "534.1 (1.17), 537.6 (1.05), 546.3 (0.44)", "r²SCAN, half a hole": "535.3 (0.89), 537.6 (1.22), 540.6 (0.85), 546.3 (0.48)", "LAK, whole hole": "534.1 (1.10), 537.6 (1.00), 540.8 (0.56), 546.3 (0.44)"}, "edge_eV": {"r²SCAN, whole hole": 532.72, "r²SCAN, half a hole": 532.83, "LAK, whole hole": 532.64}, "mean_energy_eV": {"r²SCAN, whole hole": 538.89, "r²SCAN, half a hole": 539.29, "LAK, whole hole": 538.85}}, {"O": "atom 114", "neighbours_(and_how_many_O_each_metal_has)": "Ga at 1.81 Å (4 O), Zn at 1.98 Å (4 O), In at 2.08 Å (5 O)", "initial-state_shift_in_r²SCAN_eV": -0.09, "cross-section_in_Mb_at_every_0.5_eV_from_528_eV": {"r²SCAN, whole hole": "0.00 0.00 0.00 0.00 0.00 0.00 0.03 0.10 0.27 0.56 0.82 0.89 0.78 0.73 0.75 0.75 0.73 0.72 0.69 0.69 0.76 0.84 0.83 0.73 0.59 0.49 0.45 0.45 0.41 0.36 0.37 0.42 0.43 0.43 0.42 0.41 0.40 0.38 0.38 0.40 0.39"}, "peaks_in_eV_(and_Mb)": {"r²SCAN, whole hole": "533.4 (0.90), 538.7 (0.85), 543.9 (0.43)", "r²SCAN, half a hole": "534.1 (0.80), 536.2 (0.85), 538.9 (0.97), 543.5 (0.54)", "LAK, whole hole": "533.3 (0.89), 538.6 (0.81), 544.1 (0.42)"}, "edge_eV": {"r²SCAN, whole hole": 531.95, "r²SCAN, half a hole": 531.86, "LAK, whole hole": 531.87}, "mean_energy_eV": {"r²SCAN, whole hole": 538.81, "r²SCAN, half a hole": 539.12, "LAK, whole hole": 538.75}}], "mean_spectrum_of_those_atoms": {"cross-section_in_Mb_at_every_0.5_eV_from_528_eV": {"r²SCAN, whole hole": "0.00 0.00 0.00 0.00 0.00 0.01 0.03 0.08 0.18 0.36 0.59 0.81 0.99 1.00 0.92 0.83 0.73 0.67 0.71 0.79 0.81 0.78 0.73 0.67 0.62 0.58 0.55 0.52 0.48 0.44 0.40 0.40 0.40 0.38 0.36 0.36 0.36 0.35 0.34 0.34 0.34", "r²SCAN, half a hole": "0.00 0.00 0.00 0.00 0.01 0.02 0.05 0.11 0.20 0.34 0.49 0.66 0.82 0.91 0.96 0.95 0.84 0.78 0.83 0.92 0.95 0.92 0.88 0.84 0.80 0.76 0.74 0.69 0.63 0.56 0.53 0.53 0.50 0.46 0.43 0.43 0.42 0.41 0.40 0.39 0.39", "LAK, whole hole": "0.00 0.00 0.00 0.00 0.00 0.01 0.04 0.09 0.20 0.39 0.61 0.81 0.96 0.96 0.89 0.81 0.72 0.67 0.70 0.76 0.77 0.74 0.69 0.63 0.59 0.55 0.52 0.50 0.46 0.42 0.40 0.39 0.39 0.38 0.36 0.35 0.36 0.34 0.33 0.33 0.33"}, "peaks_in_eV_(and_Mb)": {"r²SCAN, whole hole": "534.2 (1.01), 537.9 (0.82)", "r²SCAN, half a hole": "535.2 (0.97), 537.9 (0.95)", "LAK, whole hole": "534.2 (0.97), 537.8 (0.77)"}, "edge_eV": {"r²SCAN, whole hole": 532.23, "r²SCAN, half a hole": 532.18, "LAK, whole hole": 532.16}, "mean_energy_eV": {"r²SCAN, whole hole": 538.75, "r²SCAN, half a hole": 539.12, "LAK, whole hole": 538.72}}, "run_times": ["r²SCAN ground state, with core levels and field gradients, in VASP (174 atoms): 909 s on 16 vCPUs (Intel Xeon).", "r²SCAN single point with a core hole, and its absorption at that density, in VASP, 8 runs (174 atoms): 1,685 to 3,306 s each on 16 vCPUs (AMD EPYC, Intel Xeon).", "r²SCAN single point with half a core hole, and its absorption at that density, in VASP, 8 runs (174 atoms): 2,093 to 2,818 s each on 16 vCPUs (AMD EPYC, Intel Xeon).", "LAK single point with a core hole, and its absorption at that density, in VASP, 8 runs (174 atoms): 1,973 to 3,188 s each on 16 vCPUs (AMD EPYC, Intel Xeon).", "LAK ground state, with core levels and field gradients, in VASP (174 atoms): 936 s on 16 vCPUs (AMD EPYC)."]}